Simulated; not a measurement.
{"formula": "ScO2", "space_group": "C2/m", "property": "doping limits", "method": {"name": "r²SCAN supercells of the charged native defects, at one k-point, corrected for their size, and set against HSE06's band edges", "program": "VASP 6.6.1, with our DFT code for the band edges and the permittivity, and pydefect 0.10.1 for the correction", "known_error": "Where two crystals' limits differed by 0.75 eV or more, the one with the lower value had reached the higher measured carrier density in 26 of 26 p-type pairs, mostly against three oxides, and 36 of 47 n-type ones, and in wide gaps the limits can be too hopeful by 0.7 eV or more."}, "notes": ["The limits are from vacancies of Sc and O; the vacancy of a whole O₂ group; interstitial Sc and O; the antisites Sc on O and O on Sc. Net charges are in brackets, with any spin. The elements' usual charges are no guide here, so each is taken with its electrons paired at growing charges of both signs, up to one that is too great for it, and beyond 4 only as far as its ions' full charges lead. One that involves only Sc keeps its usual charge, though. Unpaired electrons are tried where one of those states has a level for them. A listed state needn't be the defect's stable one anywhere in the gap, and at a high charge may include carriers that the host traps beside it. A defect that rebuilds its bonds in a way that wasn't calculated may cost less, which would make a limit too hopeful. No group was calculated as an interstitial. The supercell has 96 atoms, and its images lie 10.7 Å apart. There, at one mean-value k-point, away from Γ, VASP relaxed 84 defect structures with PBEsol, and then, with r²SCAN, each defect's best at each charge that it held. A relaxation stops, often at its first step in the second functional, once it is predicted to gain under 4 meV more in the first or 8 meV in the second, and that gain is counted. One that runs out of steps may have up to 50 meV left. The size correction (after Kumagai and Oba) uses a static permittivity of 12.0 to 13.6 by axis.", "A limit is the Fermi level at which the first of these native defects costs nothing, and says nothing of whether a dopant dissolves or is shallow.", "The remaining notes are on the crystal's structure and ground state.", "The gap in r²SCAN is typically 20 to 30% too narrow, by our tests."], "caution": "Some of these results are doubtful; see the notes after them.", "values": {"host_band_gap_eV": 5.32, "p_type_limit_above_valence_band_eV": 0.28, "n_type_limit_below_conduction_band_eV": 2.46, "growth_for_these_limits": "the only one that competing phases leave", "are_only_lower_bounds": true}, "structure": {"cell": {"a": 6.569, "b": 3.368, "c": 5.746, "beta": 95.8}, "sites": [["Sc", "4i", 0.1784, 0, 0.2254], ["O", "4i", 0.1426, 0, 0.8536], ["O", "4i", 0.4012, 0, 0.5452]], "relaxed_in": "r²SCAN", "starting_structure": "a calculated one from the Open Quantum Materials Database"}, "ground_state": {"method": "r²SCAN", "program": "our DFT code", "energy_above_hull_meV_per_atom": 77, "magnetic_order": "none"}, "notes_on_the_results": {"notes": ["Aligned by the mean electrostatic potential, HSE06's valence-band top lies 0.81 eV below r²SCAN's, and its conduction-band bottom 0.56 eV above r²SCAN's, whose gap is 3.94 eV with the supercell's settings. The chemical potentials are bounded by the crystal's competing phases, calculated in our DFT code with r²SCAN at 0 K, and by O₂ at 1000 K and 1 bar, with free energies from CODATA and the NIST-JANAF tables. Any lower form of its own formula is ignored. These energies put the crystal 73 meV per atom above its competing phases of other formulas, so it is taken as level with them, which narrows the chemical potentials' range or fixes them. No growth is in equilibrium with so unstable a crystal. Its own atoms' chemical potentials are on average 0.07 eV higher than those that are used, and one element's may be many times that, which could shift a limit either way.", "p-type limit: 0.28 eV, counted from the valence-band top into the gap. With the Fermi level there, the O₂ vacancy (2+) costs nothing. This is with chemical potentials, counted from the elements at 0 K, of −9.64 eV for Sc and 0.00 eV for O, in equilibrium with solid Sc₂O₃ from the Materials Project. By these energies the crystal can't form from O₂ at 1000 K and 1 bar (−1.10 eV for O).", "In that growth, with the Fermi level at the valence-band top, the formation energies, in the order in which the donors would pin it, are −0.55 eV for the O₂ vacancy (2+), 0.25 eV for the O vacancy (2+), 5.34 eV for Sc on O (5+), 3.36 eV for Sc on O (3+), 2.32 eV for O on Sc (2+, spin 1/2), 3.54 eV for interstitial Sc (3+), 4.30 eV for O on Sc (3+), 5.96 eV for Sc on O (4+, spin 1/2), 1.70 eV for the O vacancy (+, spin 1/2), 4.29 eV for Sc on O (2+, spin 1/2), 2.72 eV for the O₂ vacancy (+, spin 1/2), 2.95 eV for O on Sc (+, spin 1), 6.13 eV for interstitial Sc (2+, spin 1/2) and 4.92 eV for Sc on O (+). Where a defect costs more at a greater charge, by these energies it never takes that charge with the Fermi level in the gap. Around the O₂ vacancy (2+), its 6 nearest Sc (at first 2.51 to 2.66 Å away) move about 0.15 Å outwards, and its 4 nearest O (at first 2.73 Å away) move about 0.1 Å inwards, counted from where the group's middle was.", "n-type limit: 2.46 eV, counted from the conduction-band bottom into the gap. With the Fermi level there, the Sc vacancy (3−) costs nothing. This is in the same growth.", "In that growth, with the Fermi level at the conduction-band bottom, the formation energies, in the order in which the acceptors would pin it, are −7.39 eV for the Sc vacancy (3−), −4.67 eV for interstitial O (2−), −9.25 eV for interstitial O (4−), −6.81 eV for interstitial O (3−, spin 1/2), −8.95 eV for the O vacancy (4−), −4.34 eV for the O vacancy (2−), −6.30 eV for the O vacancy (3−, spin 1/2), −10.34 eV for O on Sc (5−), −8.24 eV for O on Sc (4−, spin 1/2), −8.19 eV for the O₂ vacancy (4−), −3.92 eV for the Sc vacancy (2−, spin 1/2), −5.77 eV for O on Sc (3−), −5.64 eV for the O₂ vacancy (3−, spin 1/2), −1.72 eV for the O vacancy (−, spin 1/2), −3.09 eV for the O₂ vacancy (2−), −4.19 eV for Sc on O (3−), −1.37 eV for interstitial O (−, spin 1/2), −2.69 eV for O on Sc (2−, spin 1/2), −0.66 eV for the O₂ vacancy (−, spin 1/2), 0.47 eV for Sc on O (2−, spin 1/2), 0.39 eV for O on Sc (−) and 1.98 eV for Sc on O (−). Around the Sc vacancy (3−), its 7 nearest O (at first 2.11 to 2.23 Å away) move about 0.2 Å outwards.", "HSE06 often falls short in a gap this wide. DD-RSH-CAM, a hybrid whose exact exchange follows the crystal's screening in r²SCAN, puts the band edges 6.7 eV apart, by our DFT code and without spin–orbit coupling. In oxides that is often 0.5 eV or more too wide. With its edges in place of HSE06's, the same defects would give a p-type limit of 1.06 eV and an n-type limit of 3.08 eV. In our tests on four oxides and nitrides, published n-type limits lay within about 0.2 eV of DD-RSH-CAM's, and three p-type ones between the two hybrids'.", "The O vacancy (4+), the O vacancy (3+), the O₂ vacancy (4+), the O₂ vacancy (3+), interstitial O (2+) and interstitial O (+) are left out, since each doesn't hold that charge here, and takes electrons from the valence band or from distant atoms. Whether a defect holds a charge was tested only in PBEsol or r²SCAN, so a state that is left out might be held with the Fermi level between r²SCAN's band edge and HSE06's. The p-type limit lies beyond r²SCAN's own band edge, so such a state could pin the Fermi level sooner. A hole or an electron in a wide orbital that is made of a band's own states is taken to move with that band's edge from r²SCAN to HSE06. The formation energies above include that change, which is 1.62 eV for O on Sc (3+) and 0.81 eV for Sc on O (2−, spin 1/2).", "A self-trapped hole in the perfect crystal, which isn't counted here, costs nothing with the Fermi level 0.62 eV above the valence-band top, so by this method it pins the Fermi level there first."]}, "run_times": {"this_property": ["Our DFT code, r²SCAN single point (6 atoms, 160 k-points): 4 s on 4 vCPUs (Intel Xeon 6975P-C).", "Our DFT code, HSE06 single point with band energies (6 atoms, 100 k-points, bands at 8 k-points): 19 s on 16 vCPUs (AMD EPYC).", "Our DFT code, r²SCAN single point with band energies (6 atoms, 300 k-points, bands at 4 k-points): 3 s on 4 vCPUs (AMD EPYC 9R45).", "Our DFT code, r²SCAN DFPT Γ-point phonons, permittivity and Born charges with their ground state (6 atoms, 160 k-points, further k-points of its own for the field's response): 13 s on 4 vCPUs (Intel Xeon 6975P-C).", "pydefect, finite-size charge corrections, 122 runs: 2 to 4 s each on 4 vCPUs (Intel Xeon), summing to 4.9 min.", "Our DFT code, r²SCAN DFPT permittivity and Born charges with their ground state (6 atoms, 160 k-points, further k-points of its own for the field's response): 22 s on 4 vCPUs (AMD EPYC 7R43).", "Our DFT code, RPA@r²SCAN dielectric matrix at one q-point with its ground state (6 atoms, 9 k-points, 568 empty bands, 150 eV screening cutoff): 6 s on 4 vCPUs (AMD EPYC).", "Our DFT code, DD-RSH-CAM single point (6 atoms, 100 k-points): 10 s on 16 vCPUs (AMD EPYC).", "Our DFT code, DD-RSH-CAM's screened stand-in single point with band energies (6 atoms, 100 k-points, bands at 8 k-points): 42 s on 16 vCPUs (AMD EPYC).", "Its runs, timed or not, include those on the perfect crystal, and any on an element, but not those behind its hull of competing phases."]}}